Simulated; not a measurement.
{"series": "Interstitials in monolayer WSe₂ under 2% biaxial compression", "what_changes": "what is put in", "about": "These values are gathered from the members' own records, and the series may have further members that aren't given here. A pair of members is compared in the methods that have both. The methods disagree on it if two put it in opposite orders, each by more than any stated margin, and it's otherwise too close to tell if one is within that margin. Signs are counted likewise. A percentage is null where the mean size is within the margin. Agreement between methods doesn't show that they're right.", "quantities": [{"quantity": "the neutral defect's formation energy, with every element from its own phase, in eV", "methods_and_checks": ["Plane-wave DFT, of single defects or pairs in free-standing monolayers, in cells of 72 to 252 sites at Γ, with no spin–orbit coupling. Each charge's lowest shape and spin was searched for, and charged cells are corrected to a lone defect. HSE06, r²SCAN+rVV10 and rev-vdW-DF2 are relaxed on their own lattices. The screened hybrid, whose exact exchange follows the sheet's screening, is a single point on HSE06's structure. X_Y is X on a site of Y, v a vacancy, ad an adatom and i an interstitial. The levels missed their lab check, by about 15% of the gap against 12 that were measured on substrates, and ordered those no better than chance. HSE06's type of doping was right in 24 of 26 cases. No formation energy was checked against a measurement."], "members": [{"member": "H_i", "HSE06": 1.56, "r²SCAN+rVV10": 1.46, "rev-vdW-DF2": 1.38}, {"member": "C_i", "note": "At the charge 0 the same atoms were 1.0 eV lower as another defect, in HSE06, which isn't counted.", "HSE06": 4.22, "r²SCAN+rVV10": 4.07, "rev-vdW-DF2": 3.78}, {"member": "Ti_i", "note": "At the charge 0 the same atoms were 2.4 eV lower as another defect, in HSE06, which isn't counted.", "HSE06": 4.36, "r²SCAN+rVV10": 4.29, "rev-vdW-DF2": 4.21}, {"member": "Ni_i", "note": "Its reservoir is a metal that HSE06 suits poorly. At the charge 0 the same atoms were 0.9 eV lower as another defect, in HSE06, which isn't counted.", "HSE06": 3.03, "r²SCAN+rVV10": 2.94, "rev-vdW-DF2": 2.83}, {"member": "Se_i", "note": "At the charge 0 the same atoms were 6.2 eV lower as another defect, in HSE06, which isn't counted.", "HSE06": 7.63, "r²SCAN+rVV10": 7.3, "rev-vdW-DF2": 6.9}, {"member": "W_i", "note": "At the charge 0 the same atoms were 2.9 eV lower as another defect, in HSE06, which isn't counted.", "HSE06": 6.86, "r²SCAN+rVV10": 6.73, "rev-vdW-DF2": 6.38}], "agreement": {"margin": 0.1, "all methods": {"on_each_member's_sign": {"agree": 6, "disagree": 0}, "on_each_pair's_order": {"agree": 15, "disagree": 0}}, "r²SCAN+rVV10 against HSE06": {"on_each_member's_sign": {"agree": 6, "disagree": 0}, "on_each_pair's_order": {"agree": 15, "disagree": 0}, "mean_difference": -0.145, "mean_absolute_difference_as_percent_of_the_mean_size": 3.1, "mean_absolute_difference_in_changes_between_members_as_percent_of_their_mean_size": 3.6}, "rev-vdW-DF2 against HSE06": {"on_each_member's_sign": {"agree": 6, "disagree": 0}, "on_each_pair's_order": {"agree": 15, "disagree": 0}, "mean_difference": -0.363, "mean_absolute_difference_as_percent_of_the_mean_size": 7.9, "mean_absolute_difference_in_changes_between_members_as_percent_of_their_mean_size": 9.6}}}, {"quantity": "the (+1/0) level, in eV above the middle of each method's own gap", "methods_and_checks": ["Plane-wave DFT, of single defects or pairs in free-standing monolayers, in cells of 72 to 252 sites at Γ, with no spin–orbit coupling. Each charge's lowest shape and spin was searched for, and charged cells are corrected to a lone defect. HSE06, r²SCAN+rVV10 and rev-vdW-DF2 are relaxed on their own lattices. The screened hybrid, whose exact exchange follows the sheet's screening, is a single point on HSE06's structure. X_Y is X on a site of Y, v a vacancy, ad an adatom and i an interstitial. The levels missed their lab check, by about 15% of the gap against 12 that were measured on substrates, and ordered those no better than chance. HSE06's type of doping was right in 24 of 26 cases. No formation energy was checked against a measurement."], "members": [{"member": "H_i", "note": "HSE06's gap is 2.15 eV.", "HSE06": 0.29, "screened hybrid": 0.29, "r²SCAN+rVV10": 0.26, "rev-vdW-DF2": 0.23}, {"member": "C_i", "note": "HSE06's gap is 2.15 eV. At the charge 0 the same atoms were 1.0 eV lower as another defect, in HSE06, which isn't counted.", "HSE06": -1.1, "screened hybrid": -1.05, "r²SCAN+rVV10": -1.03, "rev-vdW-DF2": -0.96}, {"member": "Ti_i", "note": "HSE06's gap is 2.15 eV. At the charge 0 the same atoms were 2.4 eV lower as another defect, in HSE06, which isn't counted. This interstitial is highly metastable, and pushes one of the host's atoms off its site at only some charges. Each form is the lowest that stayed inside the sheet, so its levels and its stable and mid-gap charges may join different centres, and depend on which forms count.", "HSE06": -1.0, "screened hybrid": -0.91, "r²SCAN+rVV10": -0.86, "rev-vdW-DF2": -0.9}, {"member": "Ni_i", "note": "Its atoms didn't stay as named."}, {"member": "Se_i", "note": "HSE06's gap is 2.15 eV. At the charge +1 the same atoms were 0.8 eV lower as another defect, in r²SCAN+rVV10's rough search, which isn't counted. At the charge 0 the same atoms were 6.2 eV lower as another defect, in HSE06, which isn't counted. This interstitial is highly metastable, and pushes one of the host's atoms off its site at only some charges. Each form is the lowest that stayed inside the sheet, so its levels and its stable and mid-gap charges may join different centres, and depend on which forms count.", "HSE06": -0.27, "screened hybrid": -0.25, "r²SCAN+rVV10": -0.26, "rev-vdW-DF2": -0.31}, {"member": "W_i", "note": "HSE06's gap is 2.15 eV. At the charge 0 the same atoms were 2.9 eV lower as another defect, in HSE06, which isn't counted. This interstitial is highly metastable, and pushes one of the host's atoms off its site at only some charges. Each form is the lowest that stayed inside the sheet, so its levels and its stable and mid-gap charges may join different centres, and depend on which forms count.", "HSE06": -0.9, "screened hybrid": -0.86, "r²SCAN+rVV10": -0.83, "rev-vdW-DF2": -0.77}], "agreement": {"margin": 0.1, "all methods": {"on_each_member's_sign": {"agree": 5, "disagree": 0}, "on_each_pair's_order": {"agree": 8, "disagree": 0, "too_close_to_tell": 2}}, "screened hybrid against HSE06": {"on_each_member's_sign": {"agree": 5, "disagree": 0}, "on_each_pair's_order": {"agree": 8, "disagree": 0, "too_close_to_tell": 2}, "mean_difference": 0.04, "mean_absolute_difference_as_percent_of_the_mean_size": 5.6, "mean_absolute_difference_in_changes_between_members_as_percent_of_their_mean_size": 6.0}, "r²SCAN+rVV10 against HSE06": {"on_each_member's_sign": {"agree": 5, "disagree": 0}, "on_each_pair's_order": {"agree": 8, "disagree": 0, "too_close_to_tell": 2}, "mean_difference": 0.052, "mean_absolute_difference_as_percent_of_the_mean_size": 9.0, "mean_absolute_difference_in_changes_between_members_as_percent_of_their_mean_size": 11.4}, "rev-vdW-DF2 against HSE06": {"on_each_member's_sign": {"agree": 5, "disagree": 0}, "on_each_pair's_order": {"agree": 8, "disagree": 0, "too_close_to_tell": 2}, "mean_difference": 0.054, "mean_absolute_difference_as_percent_of_the_mean_size": 13.2, "mean_absolute_difference_in_changes_between_members_as_percent_of_their_mean_size": 16.2}}}, {"quantity": "the (0/-1) level, in eV above the middle of each method's own gap", "methods_and_checks": ["Plane-wave DFT, of single defects or pairs in free-standing monolayers, in cells of 72 to 252 sites at Γ, with no spin–orbit coupling. Each charge's lowest shape and spin was searched for, and charged cells are corrected to a lone defect. HSE06, r²SCAN+rVV10 and rev-vdW-DF2 are relaxed on their own lattices. The screened hybrid, whose exact exchange follows the sheet's screening, is a single point on HSE06's structure. X_Y is X on a site of Y, v a vacancy, ad an adatom and i an interstitial. The levels missed their lab check, by about 15% of the gap against 12 that were measured on substrates, and ordered those no better than chance. HSE06's type of doping was right in 24 of 26 cases. No formation energy was checked against a measurement."], "members": [{"member": "H_i", "note": "HSE06's gap is 2.15 eV.", "HSE06": 1.11, "screened hybrid": 1.07, "r²SCAN+rVV10": 1.0, "rev-vdW-DF2": 0.89}, {"member": "C_i", "note": "No such level was found in or near the gap."}, {"member": "Ti_i", "note": "HSE06's gap is 2.15 eV. At the charge -1, r²SCAN+rVV10 has another shape or spin than HSE06, and rev-vdW-DF2 starts from that. At the charge 0 the same atoms were 2.4 eV lower as another defect, in HSE06, which isn't counted. At the charge -1 the same atoms were 0.9 eV lower as another defect, in r²SCAN+rVV10's rough search, which isn't counted. This interstitial is highly metastable, and pushes one of the host's atoms off its site at only some charges. Each form is the lowest that stayed inside the sheet, so its levels and its stable and mid-gap charges may join different centres, and depend on which forms count.", "HSE06": 1.08, "screened hybrid": 0.95, "r²SCAN+rVV10": 1.04}, {"member": "Ni_i", "note": "HSE06's gap is 2.15 eV. At the charge 0 the same atoms were 0.9 eV lower as another defect, in HSE06, which isn't counted.", "HSE06": 1.03, "screened hybrid": 1.0, "r²SCAN+rVV10": 0.95, "rev-vdW-DF2": 0.91}, {"member": "Se_i", "note": "HSE06's gap is 2.15 eV. At the charge 0 the same atoms were 6.2 eV lower as another defect, in HSE06, which isn't counted. At the charge -1 the same atoms were 6.0 eV lower as another defect, in HSE06, which isn't counted. This interstitial is highly metastable, and pushes one of the host's atoms off its site at only some charges. Each form is the lowest that stayed inside the sheet, so its levels and its stable and mid-gap charges may join different centres, and depend on which forms count.", "HSE06": 0.92, "screened hybrid": 0.9, "r²SCAN+rVV10": 1.0, "rev-vdW-DF2": 1.08}, {"member": "W_i", "note": "HSE06's gap is 2.15 eV. At the charge 0 the same atoms were 2.9 eV lower as another defect, in HSE06, which isn't counted. At the charge -1 the same atoms were 3.2 eV lower as another defect, in r²SCAN+rVV10's rough search, which isn't counted. This interstitial is highly metastable, and pushes one of the host's atoms off its site at only some charges. Each form is the lowest that stayed inside the sheet, so its levels and its stable and mid-gap charges may join different centres, and depend on which forms count.", "HSE06": 1.11, "screened hybrid": 1.06, "r²SCAN+rVV10": 1.0, "rev-vdW-DF2": 0.93}], "agreement": {"margin": 0.1, "all methods": {"on_each_member's_sign": {"agree": 5, "disagree": 0}, "on_each_pair's_order": {"agree": 0, "disagree": 3, "too_close_to_tell": 7}}, "screened hybrid against HSE06": {"on_each_member's_sign": {"agree": 5, "disagree": 0}, "on_each_pair's_order": {"agree": 2, "disagree": 0, "too_close_to_tell": 8}, "mean_difference": -0.054, "mean_absolute_difference_as_percent_of_the_mean_size": 5.1, "mean_absolute_difference_in_changes_between_members_as_percent_of_their_mean_size": null}, "r²SCAN+rVV10 against HSE06": {"on_each_member's_sign": {"agree": 5, "disagree": 0}, "on_each_pair's_order": {"agree": 0, "disagree": 0, "too_close_to_tell": 10}, "mean_difference": -0.052, "mean_absolute_difference_as_percent_of_the_mean_size": 8.0, "mean_absolute_difference_in_changes_between_members_as_percent_of_their_mean_size": null}, "rev-vdW-DF2 against HSE06": {"on_each_member's_sign": {"agree": 4, "disagree": 0}, "on_each_pair's_order": {"agree": 0, "disagree": 3, "too_close_to_tell": 3}, "mean_difference": -0.09, "mean_absolute_difference_as_percent_of_the_mean_size": 16.3, "mean_absolute_difference_in_changes_between_members_as_percent_of_their_mean_size": 184.6}}}]}